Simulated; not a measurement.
{"formula": "Co3Ir", "space_group": "P6_3/mmc", "property": "Mössbauer parameters", "of": {"nucleus": "193Ir"}, "method": {"name": "r²SCAN", "program": "dft", "known_error": "These runs use the DFT code's usual PAW data, as the ground state did."}, "notes": ["The hyperfine field rests on the calculated magnetic order, leaves out its orbital and dipolar parts, which can be as large, and isn't given as a value. It has hardly been tested at this nucleus, and may be several times off.", "Spin–orbit coupling is left out, which can move the gradients at and beside Ir. In our tests it moved some heavy elements' by next to nothing, and Bi's in Bi₂Se₃ by over half.", "The gradients are those of the magnetic state, whose order, uneven filling of the orbitals or slight distortion can give a site a gradient or an asymmetry that the structure's symmetry forbids.", "The remaining notes are on the crystal's structure and ground state.", "r²SCAN puts the magnetic metals Cr, Fe and Co too low in energy beside many of their compounds, so one that has been made can seem unstable, most of all where that element is among its competing phases.", "The magnetic orders were compared without spin–orbit coupling, which is strong on Ir, and can change which is lowest.", "r²SCAN can give a metal moments that are too large, or that the real one lacks, and can choose the wrong order."], "structure": {"cell": {"a": 5.144, "c": 4.113}, "sites": [["Co", "6h", 0.8377, 0.6754, 0.25], ["Ir", "2c", "1/3", "2/3", 0.25]], "relaxed_in": "r²SCAN", "starting_structure": "a calculated one from the Open Quantum Materials Database"}, "values": {"sites": {"Ir": {"isomer_shift_mm_per_s": 0.66, "quadrupole_splitting_mm_per_s": 0.04, "Vzz_1e21_V_per_m2": 0.29, "asymmetry": 0, "Vzz_axis": "along c", "contact_hyperfine_field_T": null}}}, "ground_state": {"method": "r²SCAN", "program": "dft", "energy_above_hull_meV_per_atom": 16, "magnetic_order": "ferromagnetic"}, "notes_on_the_results": {"notes": ["The parameters are for atoms at rest. Velocities are for the γ ray of 73 keV. The splitting has the sign of eQVzz, for the ground level's tabulated quadrupole moment Q of +751 mb (Stone, IAEA, INDC(NDS)-0833, 2021).", "At Ir, a coarser mesh of k-points changes the quadrupole splitting by 0.01 mm/s.", "At Ir the calculation gives a contact hyperfine field of −147.6 T, counted as positive along the crystal's net spin moment.", "By Löwdin's projections in the DFT code, Ir's d orbitals hold 8.15 electrons, and dxy + dx²−y² − (dxz + dyz)/2 − dz² is 0.00, with z along the axis of Vzz. These counts move charge from anions to cations, so they compare only between sites with like neighbours, and to about 0.03 electron. A positive imbalance makes Vzz more positive, but uneven p orbitals, which aren't counted, often outweigh it.", "The isomer shift is against Ir metal, from the density at the nucleus by a straight line that is fitted to the measured shifts of 7 sites. So few sites make the known error itself unsure, and five of them are complex ions, which we calculated in salts of our own choice."]}, "run_times": {"this_property": ["r²SCAN single point with electric field gradients (8 atoms, 5,120 k-points, spin-polarised): 75 s on 16 vCPUs (Intel Xeon).", "r²SCAN single point with electric field gradients on a coarser k-mesh as a check (8 atoms, 2,352 k-points, spin-polarised): 3.3 min on 4 vCPUs (Intel Xeon).", "r²SCAN single point (8 atoms, 1,200 k-points, spin-polarised): 78 s on 4 vCPUs (AMD EPYC).", "Together these used 38 vCPU-minutes."]}}